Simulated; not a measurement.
{"formula": "La7Mg", "space_group": "Fm-3m", "property": "optical response and colour of a metal", "method": {"name": "r²SCAN", "program": "dft", "known_error": "In our tests on 21 metals, its reflectance near 633 nm missed the measured one by 4 percentage points in the median, but by 19 to 28 in copper, TiN and AuAl₂, and in an earlier test by 38 in VN."}, "notes": ["The spectrum is that of independent particles, without local fields or spin–orbit coupling. The free electrons' damping isn't calculated, but taken as 0.1 eV. The transitions between bands are smeared by 0.1 eV, and their lifetimes, which would smooth peaks and dips, are left out.", "A reflectance is a flat surface's at normal incidence, and the colour is that of its mirror reflection in daylight. They and ε are means over polarisations. The film is free-standing and has that mean ε, and the sunlight is AM1.5G. The sphere is far smaller than the wavelength, and a value for a range is a mean over photon energy.", "r²SCAN misplaces the f levels of La, so the transitions from or to them are unreliable.", "The lowest plasmon is taken as the first energy at which ε₁ rises through zero with an ε₂ under 2, or under 5 if that zero is sharp. The strongest peak of energy loss can lie far higher. Over 8 eV ε₁ often grazes zero, so the plasmon can be many eV wide, and another zero could have counted. Its energy hasn't been tested against measurement."], "structure": {"cell": {"a": 10.384}, "sites": [["La", "4a", 0, 0, 0], ["La", "24d", 0, 0.25, 0.25], ["Mg", "4b", 0.5, 0.5, 0.5]], "relaxed_in": "r²SCAN", "starting_structure": "a calculated one from the Alexandria database"}, "values": {"unscreened_plasma_energy_of_free_electrons_eV": 2.91, "lowest_plasmon_eV": 9.83, "interband_onset_eV": null, "reflectance_percent": {"450 nm": 74, "550 nm": 75, "633 nm": 75, "650 nm": 75}, "permittivity_at_633_nm": {"ε1": -19, "ε2": 21}, "interband_ε2": {"0.5 eV": 138, "0.75 eV": 94, "1 eV": 76, "1.25 eV": 45, "1.5 eV": 35, "2 eV": 20, "3 eV": 7.1, "5 eV": 3.2}, "plasmonic_quality_−ε1/ε2_at_633_nm": 0.92, "colour_CIELAB": {"L*": 89, "a*": -2, "b*": 1, "C*": 2}, "sunlight_absorbed_by_an_opaque_piece_percent": 25, "daylight_through_a_10_nm_film_percent": 20, "absorption_of_a_small_sphere_in_water_um2_per_um3": {"400 to 700 nm": 13, "700 to 1350 nm": 2.8}, "mean_interband_ε2_from_800_to_2500_nm": 71}, "ground_state": {"method": "r²SCAN", "program": "dft", "energy_above_hull_meV_per_atom": 16, "magnetic_order": "none"}, "notes_on_the_results": {"notes": ["With the transitions between bands, the lowest plasmon lies at 9.83 eV, where the mean ε₁ rises through zero and ε₂, with the free electrons' part, is 0.46.", "The mean ε₂ of the transitions between bands is already over 1 at 0.3 eV, the lowest energy that is looked at, so no onset is given. A clear window, in which it stays under 1 just above the plasmon, is looked for only where the plasmon lies under 5 eV.", "The absorption of a small sphere of it in water has no strong, clear peak between 0.5 and 5 eV, but rises to 154 μm² per μm³ by 5 eV. The sphere's plasmon needs ε₁ near −3.5 and a small ε₂."]}, "run_times": {"this_property": ["r²SCAN single point with independent-particle optics (8 atoms, 6×6×6 k-mesh, 203 bands, k·p interpolation between the k-points): 63 s on 4 vCPUs (AMD EPYC)."]}}